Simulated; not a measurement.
{"formula": "GdPd", "space_group": "Cmcm", "property": "relaxed structure and ground state", "method": {"name": "B3LYP", "program": "dft", "in_general": "The crystal is relaxed with density functional theory in a plane-wave PAW code, using B3LYP, a hybrid functional that was fitted to molecules, with a fifth of exact exchange, with spin. DFT starts from a learned potential's guess (PET-MAD or PET-OMat) where that lies near the starting structure, and from the starting structure too where the guess goes far. A few collinear magnetic orders are tried wherever a moment survives, and the relaxation keeps the starting symmetry unless such an order lowers it. All this is at 0 K, for perfectly ordered crystals, without zero-point energy, spin–orbit coupling, a Hubbard U or long-range dispersion forces. Here r²SCAN relaxes each crystal first and searches its magnetic orders. B3LYP then relaxes it again on a coarser k-mesh, and its energy is corrected to the usual mesh by the change that r²SCAN shows between the two. In HSE06, where we tested it, that leaves an error of about 2 meV per atom in an insulator, and up to 20 in a metal. Where both functionals give a crystal no moments and a gap of over 0.15 eV, and r²SCAN shows that the coarser mesh displaces its structure, that is corrected in the same way."}, "notes": ["B3LYP began from r²SCAN's result, and ran on a coarser k-mesh. Its energy is corrected to the usual mesh by the change that r²SCAN shows between the two, which in a metal leaves it uncertain by 5 to 20 meV per atom."], "values": {"volume_Å3_per_atom": 23.98, "density_g_per_cm3": 9.13, "formation_energy_eV_per_atom": -1.057, "band_gap_eV": 0.0, "magnetic_order": "ferromagnetic", "net_spin_moment_μB_per_formula_unit": 7.23, "largest_atomic_spin_moment_μB": 7.08}, "structure": {"cell": {"a": 3.804, "b": 10.759, "c": 4.687}, "sites": [["Gd", "4c", 0, 0.1357, 0.25], ["Pd", "4c", 0, 0.4112, 0.25]], "relaxed_in": "B3LYP", "starting_structure": "a measured one from the Crystallography Open Database", "before_relaxation": {"space_group": "Cmcm", "cell": {"a": 3.736, "b": 10.55, "c": 4.548}, "sites": [["Gd", "4c", 0, 0.14, 0.25], ["Pd", "4c", 0, 0.415, 0.25]]}}, "measured": ["Measured at an unlisted temperature: a = 3.736 Å, b = 10.550 Å and c = 4.548 Å (Comptes Rendus Hebdomadaires des Seances de l'Academie des Sciences, Serie B 266, 1483, 1968; COD 1522695). The relaxed volume is 7.0% larger. In the measured cell, the relaxed fractional coordinates put every atom within 0.05 Å of its measured place."], "notes_on_the_results": {"notes": ["Relaxed GdPd: space group Cmcm, 4 atoms in the primitive cell, 23.98 Å³ per atom, 9.13 g/cm³", "Neighbours: Gd has 7 Pd (1 at 2.96, 4 at 3.06 and 2 at 3.07 Å) and 8 Gd (2 at 3.74, 2 at 3.80 and 4 at 3.89 Å). Pd has 7 Gd (1 at 2.96, 4 at 3.06 and 2 at 3.07 Å) and 2 Pd at 3.02 Å.", "Formation energy: −1.057 eV per atom, from ferromagnetic hcp Gd (space group P6_3/mmc) and fcc Pd (space group Fm-3m, ferromagnetic in the lowest state that our search found in B3LYP, unlike the real metal).", "Magnetism: ferromagnetic, with a net moment of 7.23 μB per formula unit (μ₀M = 1.758 T). The moments within atomic spheres, whose radii are about 0.4 of each atom's shortest bond and so grow with it, are Gd 7.08 μB. r²SCAN searched the magnetic orders from nine collinear starts, and its best with opposed spins was then relaxed in B3LYP too. In B3LYP that lies 2.1 meV per Gd above parallel spins, give or take 40 on these k-meshes, which is too little to rank them. In r²SCAN itself, the best order with opposed spins lies 2.1 meV per Gd above parallel spins.", "r²SCAN had relaxed the crystal to 22.85 Å³ per atom.", "Band gap (B3LYP): none, so it is a metal."]}, "run_times": {"this_calculation": ["r²SCAN single point, 12 runs (spin-polarised): from 6 s (4 atoms, 120 k-points) to 19 s (8 atoms, 192 k-points, light settings) on 4 vCPUs (AMD EPYC), summing to 2.6 min.", "r²SCAN single point, 4 runs (spin-polarised): from 8 s (8 atoms, 192 k-points, light settings) to 26 s (8 atoms, 1,280 k-points) on 16 vCPUs (AMD EPYC), summing to 67 s.", "r²SCAN relaxation, 4 runs (spin-polarised): from 7 s (4 atoms, 420 k-points, 5 steps) to 66 s (8 atoms, 1,280 k-points, 4 steps) on 16 vCPUs (AMD EPYC), summing to 2.3 min.", "B3LYP single point, 4 runs (spin-polarised): from 2.0 min (4 atoms, 288 k-points) to 9.5 min (8 atoms, 144 k-points) on 16 vCPUs (AMD EPYC), summing to 20 min.", "PBEsol+U single point, 4 runs (spin-polarised): from 3 s (4 atoms, 36 k-points) to 5 s (8 atoms, 12 k-points) on 4 vCPUs (AMD EPYC), summing to 16 s.", "PBEsol+U search for the lowest filling of the orbitals, 2 runs (spin-polarised, light settings): 3 s (4 atoms, 36 k-points) and 12 s (8 atoms, 12 k-points) on 4 vCPUs (AMD EPYC).", "B3LYP relaxation, 2 runs (spin-polarised, 7 steps): 13 min (4 atoms, 288 k-points) and 45 min (8 atoms, 144 k-points) on 16 vCPUs (AMD EPYC).", "Together these used 22 vCPU-hours."]}}